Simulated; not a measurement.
{"material": "amorphous Ge₄₄Sb₁₉Se₃₇", "family": "infrared chalcogenide glasses", "design": {"base": "Ge", "second": "Sb", "second_percent": 19, "third": "Se", "third_percent": 37, "fourth": null, "fourth_percent": 0}, "nominal_atomic_percent": {"Ge": 44.0, "Sb": 19.0, "Se": 37.0}, "method": "A learned potential (a NEP) cooled 6 melts of about 100 atoms (starting temperature 1200 K) at 0.7 K/ps, under 0.3 GPa, and another, PET-MAD, annealed them. r²SCAN+rVV10 then relaxed each glass's atoms and volume at 0 K. The melts were cooled under a load, which was chosen to bring six trial glasses near their measured densities. So fast a quench leaves more disorder than a real glass has, and the composition may really crystallise or unmix. The cells were relaxed in r²SCAN+rVV10 at one k-point, without spin, first by VASP and then more tightly by our DFT code, which moved a cell's atoms by up to 0.66 Å. The density, the neighbours, the spectrum and HSE06's levels are our DFT code's, of the cells as it left them. The moduli, the formation energy and any dielectric constant are VASP's, of the cells as VASP had left them. A cell counts as relaxed if no force is over 0.15 eV/Å. A learned potential proposes how the ions follow a strain or a field, and directions in which it slides are pinned. That can leave one cell's modulus a fifth too high. The moduli are Voigt's averages, an upper bound. Neighbours are counted within 0.4 Å of the sum of their covalent radii but not across four-membered rings, and their means are over the atoms. The mean bond length averages each kind of bond's median. The formation energy is from the elements' crystals and molecules, whose runs had their own cutoff and k-meshes, with no correction. The electrons' responses are plain r²SCAN's. The spectrum is our DFT code's, of independent electrons on a 2×2×2 mesh, with the empty bands raised by HSE06's shift. Tauc's line is fitted where α is 100,000 to 400,000 per cm. The index is at 1550 nm, from that spectrum alone. The index leaves out the defects' absorption, below the Tauc gap or under 0.25 eV in r²SCAN. A nearly gapless cell's index can be a fifth from the others'. The gap between a cell's HSE06 levels is left out where its gap at Γ in r²SCAN+rVV10 is under 0.25 eV, as such a cell may have a lower state with spin. In plain r²SCAN the mean gap of the cells whose HSE06 gaps are given is 0.52 eV at Γ, but 0.16 eV on the spectrum's mesh, so a gap at Γ can overstate a cell's band gap.", "check_against_measurements": {"summary": "Against measurements on chalcogenide films and glasses, this method's mean error, and its root-mean-square error in a change, were: density 3% low and 4% (32 cases, and 1 with no value); Young's modulus 14% low and 20% (32 cases); index 7% high and 11% (18 cases); dielectric constant κ 4% high and 24% (8 cases, and 2 with no value); Tauc gap 22% low and 29% (27 cases). Over amorphous materials of all sorts, they were 1% high and 2% for 50 bond lengths, and 1% high and 13% for 53 coordination numbers. Between like materials the Tauc gap did no better than predicting no change. There were too few cases to judge dielectric constant κ. No formation energy or thermal conductivity was compared. The check didn't have our DFT code's relaxation, spectra and levels, so the errors with those are untested.", "properties": {"density": {"bar": "met", "least_change_taken_as_resolved": "10%"}, "Young's modulus": {"bar": "missed, with an error in a change of 20%, against a bar of 13% and 44% for predicting no change", "least_change_taken_as_resolved": "22%"}, "refractive index": {"bar": "missed, with an error in a change of 11%, against a bar of 3.5% and 22% for predicting no change", "least_change_taken_as_resolved": "13%"}, "mean bond length": {"bar": "missed, with an error in a change of 2.7% among films, against a bar of 2% and 22% for predicting no change", "least_change_taken_as_resolved": "4%"}, "mean coordination number": {"bar": "missed, with an error in a change of 13% (15% among films), against a bar of 10% and 69% for predicting no change", "least_change_taken_as_resolved": "17%"}}, "failed": {"Tauc gap, between like materials": "an error in a change of 29%, against a bar of 9% and 24% for predicting no change"}}, "density_g_per_cm3": {"mean": 5.202, "standard_error": 0.039, "cells": 6}, "youngs_modulus_gpa": null, "refractive_index": {"mean": 4.351, "standard_error": 0.095, "cells": 6}, "tauc_gap_ev": {"mean": 0.472, "standard_error": 0.077, "cells": 6}, "mean_coordination": {"mean": 3.117, "standard_error": 0.014, "cells": 6}, "mean_bond_length_angstrom": {"mean": 2.551, "standard_error": 0.004, "cells": 6}, "formation_energy_ev_per_atom": {"mean": -0.037, "standard_error": 0.004, "cells": 6}, "reuss_lower_bound_on_youngs_modulus_gpa": null, "neighbours": {"Ge": {"Ge": {"number": 1.394, "median_distance_angstrom": 2.505}, "Sb": {"number": 0.727, "median_distance_angstrom": 2.702}, "Se": {"number": 1.659, "median_distance_angstrom": 2.448}}, "Sb": {"Ge": {"number": 1.684, "median_distance_angstrom": 2.702}, "Sb": {"number": 0.93, "median_distance_angstrom": 2.907}, "Se": {"number": 0.596, "median_distance_angstrom": 2.636}}, "Se": {"Ge": {"number": 1.973, "median_distance_angstrom": 2.448}, "Sb": {"number": 0.306, "median_distance_angstrom": 2.636}}}, "spectrum": {"note": "Near and below the gap it includes the defect states that so fast a quench leaves. There one cell's transition can dominate, and so coarse a mesh can exaggerate it. Points that those lowest transitions dominate are left out.", "photon_energy_ev": [1.0, 1.5, 2.0, 2.5, 3.0, 3.5], "epsilon_2": [7.599, 9.733, 12.319, 13.414, 14.337, 14.406]}, "each_cells_hse06_gap_between_levels_at_gamma_ev": [0.674, 0.736, 0.618, 0.625, 0.974, null], "hse06_shift_of_the_spectrum_ev": 0.272, "each_cells_refractive_index": [4.379, 4.055, 4.175, 4.28, 4.551, 4.66], "notes_on_the_results": {"why_null": "Values of youngs_modulus_gpa and reuss_lower_bound_on_youngs_modulus_gpa that aren't known to be sound are left out.", "remarks": ["Cell 1 gave no response to a field. As VASP had left it, its gap in r²SCAN is under 0.25 eV, which is too narrow for a finite field.", "Cell 2 gave no response to a field. As VASP had left it, its gap in r²SCAN is under 0.25 eV on the spectrum's finer mesh, which is too narrow for a finite field, and its response is left out.", "Cell 3 gave no response to a field. The electrons didn't reach self-consistency.", "Cell 4 gave no response to a field. As VASP had left it, its gap in r²SCAN is under 0.25 eV, which is too narrow for a finite field.", "Cell 5 gave no elastic constants. The learned potential, which proposes the ions' moves, kept sliding into other minima.", "HSE06's highest filled and lowest empty levels at Γ may be a defect's.", "HSE06's shift is how much further apart it puts the six levels on each side of the gap, on average, than r²SCAN does.", "Tauc's line is fitted to the cells' mean r²SCAN spectrum of independent electrons, raised by HSE06's shift, where α is 100,000 to 400,000 cm⁻¹.", "The cells that have a spectrum have a mean density of 5.202 g/cm³.", "These cells' mean spectrum absorbs at the index's wavelength (α is about 60,000 cm⁻¹), so that figure is the real part."]}, "run_times": ["melt and quench on a learned NEP in LAMMPS, and an anneal on PET-MAD-S 1.6, 6 runs (97 to 103 atoms): 822 to 1,546 s each on 4 vCPUs (AMD EPYC, Intel Xeon).", "r²SCAN+rVV10 relaxation in our DFT code, 6 runs (97 to 103 atoms): 80 to 190 s each on 8 vCPUs (AMD EPYC, Intel Xeon).", "r²SCAN optical spectrum and HSE06 levels in our DFT code, 6 runs (97 to 103 atoms): 107 to 358 s each on 16 vCPUs (AMD EPYC, Intel Xeon)."]}